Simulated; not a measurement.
{"formula": "Mg4VN4", "space_group": "P-1", "property": "relaxed structure and formation energy", "method": {"name": "r²SCAN", "program": "dft", "known_error": "On compounds other than oxides and halides in our tests, it missed measured formation enthalpies by 0.06 eV per atom and volumes by 1.6% on average. Its competing phases and elements may have used any of our builds. Put on one zero, their energies agreed within 0.13 meV per atom in nine of ten, but about one magnetic run in fifty ended in another state."}, "notes": ["A learned potential took the relaxation's first steps, and DFT finished it. No distortion of lower symmetry was looked for, except any that an order of spins or orbitals brings, so the crystal may be unstable against one.", "The hull is built from a list of measured and predicted phases of these elements, in the same method. Most of those were relaxed by a learned potential and then loosely by DFT, which in a few left the potential's cell as it was.", "In our tests the cohesive energies of 22 transition metals missed by 0.4 eV per atom on average, and a compound carries its elements' errors in proportion.", "A label such as Mg1 counts that element's sites, in the structure's order.", "The formation energy is relative to hcp Mg, bcc V and N₂ molecules.", "Our list of phases has no other structure of this formula, so none was compared.", "The relaxed crystal is itself among the listed phases, one from the Materials Project.", "Its gap is called direct or indirect in the zone of the magnetic cell, which is twice as large as the crystal's primitive cell and folds its bands.", "r²SCAN can choose the wrong magnetic order, or give one to a crystal that really has none."], "caution": "Some of these results are doubtful; see the notes after them.", "values": {"formation_energy_eV_per_atom": -0.997, "energy_above_hull_meV_per_atom": 53, "cohesive_energy_eV_per_atom": 4.4, "band_gap_eV": 0.25, "gap_is_direct": false, "least_direct_gap_eV": 0.34, "density_g_per_cm3": 3.27, "volume_Å3_per_atom": 11.54, "magnetic_order": "antiferromagnetic", "kind_of_order_is_decided_in_this_method": true, "net_moment_μB_per_formula_unit": 0.0, "dimensions_of_bonding": 3, "is_polar": false, "nearest_neighbours_Å": {"V–N": 1.79, "Mg–N": 2.06}, "neighbours": {"Mg1": "4 N at 2.06 to 2.15 Å [MgN₄, with angles of 97, 98, 113 and 123°]", "Mg2 and Mg3": "5 N at 2.19 to 2.28 Å [MgN₅ square pyramid]", "Mg4": "4 N (2 at 2.12 and 2 at 2.18 Å) [MgN₄, with angles of 89 to 124°]", "V": "4 N at 1.79 to 1.88 Å [VN₄ tetrahedron, angles 101 to 118°]", "N1, N2 and N4": "1 V at 1.86 to 1.88 Å and 5 Mg at 2.09 to 2.28 Å", "N3": "1 V at 1.79 Å and 3 Mg (1 at 2.06 and 2 at 2.12 Å)"}, "shortest_distances_of_other_pairs_Å": {"Mg–V": 2.79, "Mg–Mg": 2.92}, "lowest_mixture_of_other_formulas": [{"formula": "Mg3N2", "space_group": "Ia-3", "share_of_atoms": 0.556, "formation_energy_eV_per_atom": -0.922, "structure_is_from": "the Materials Project"}, {"formula": "Mg2VN3", "space_group": "Cmc2_1", "share_of_atoms": 0.333, "formation_energy_eV_per_atom": -1.161, "structure_is_from": "the Materials Project"}, {"formula": "VN", "space_group": "P-6m2", "share_of_atoms": 0.111, "formation_energy_eV_per_atom": -1.355, "structure_is_from": "the Materials Project"}], "energy_above_that_mixture_meV_per_atom": 53}, "structure": {"cell": {"a": 5.351, "b": 5.346, "c": 8.178, "alpha": 71.42, "beta": 84.12, "gamma": 69.5}, "sites": [["Mg", "2i", 0.2276, 0.3312, 0.2952], ["Mg", "2i", 0.245, 0.5494, 0.9189], ["Mg", "2i", 0.2473, 0.9603, 0.0938], ["Mg", "2i", 0.2564, 0.7426, 0.5023], ["V", "2i", 0.2284, 0.1108, 0.7343], ["N", "2i", 0.0119, 0.3031, 0.88], ["N", "2i", 0.0143, 0.92, 0.6959], ["N", "2i", 0.3314, 0.3123, 0.5361], ["N", "2i", 0.4907, 0.819, 0.8794]], "relaxed_in": "r²SCAN", "before_relaxation": {"source": "a calculated one from the Materials Project", "space_group": "P-1", "cell": {"a": 5.401, "b": 5.402, "c": 8.222, "alpha": 71.63, "beta": 84.39, "gamma": 69.49}, "sites": [["Mg", "2i", 0.228, 0.3305, 0.2966], ["Mg", "2i", 0.2441, 0.5487, 0.9196], ["Mg", "2i", 0.2472, 0.962, 0.0933], ["Mg", "2i", 0.2552, 0.7434, 0.5021], ["V", "2i", 0.2279, 0.1094, 0.7342], ["N", "2i", 0.0101, 0.3032, 0.8792], ["N", "2i", 0.0136, 0.9178, 0.696], ["N", "2i", 0.3339, 0.3135, 0.5382], ["N", "2i", 0.4913, 0.8167, 0.8808]]}}, "notes_on_the_results": {"notes": ["Through its 4 to 5 N, each Mg shares edges with 2 to 7 Mg and 0 to 2 V, and corners with 6 to 8 Mg (Mg–N–Mg 88 to 172°) and 1 to 4 V. Through its 4 N, V shares edges with 3 Mg, and corners with 12 Mg.", "In r²SCAN, a gap as narrow as this crystal's is often half the real one, or less."]}, "run_times": {"relaxation_and_ground_state": ["The learned potential PET-OMat, first guess at the structure, which DFT may not use (18 atoms): 11 s on 4 vCPUs (AMD EPYC).", "r²SCAN single point, 23 runs: from 11 s (18 atoms, 280 k-points, light settings) to 77 s (36 atoms, 128 k-points, spin-polarised, light settings) on 16 vCPUs (AMD EPYC), summing to 14 min.", "r²SCAN relaxation, 6 runs: from 23 s (18 atoms, 196 k-points, 5 steps) to 1.7 min (36 atoms, 96 k-points, spin-polarised, 8 steps) on 16 vCPUs (AMD EPYC), summing to 6.3 min.", "r²SCAN single point with band energies, 4 runs (36 atoms, 96 k-points, spin-polarised): from 67 s (bands at 45 k-points) to 1.7 min (bands at 180 k-points) on 16 vCPUs (AMD EPYC), summing to 5.3 min.", "Together these used 6.7 vCPU-hours."]}}